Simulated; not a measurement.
{"formula": "ScSi", "space_group": "Cmcm", "property": "electric field gradients and quadrupole couplings", "method": {"name": "r²SCAN", "program": "dft", "known_error": "In our tests on 74 crystals, 83 quadrupole couplings of various elements lay typically 10% from the measured ones, and within 25% four times in five, though small ones can be far off."}, "notes": ["The gradients are for atoms at rest. Vzz is the tensor's principal value of largest size. A coupling is the size of eQVzz/h, for the isotope's tabulated quadrupole moment Q (Stone, IAEA, INDC(NDS)-0833, 2021). A site's number counts its element's sites in the structure's order.", "The remaining notes are on the crystal's structure and ground state.", "A crystal with this formula and space group has been made, but this one began from another, predicted structure, and needn't have the same arrangement of atoms."], "caution": "Some of these results are doubtful; see the notes after them.", "structure": {"cell": {"a": 4.037, "b": 11.985, "c": 5.994}, "sites": [["Sc", "4c", 0, 0.0479, 0.25], ["Sc", "4c", 0, 0.7771, 0.25], ["Si", "8f", 0, 0.3996, 0.0491]], "relaxed_in": "r²SCAN", "starting_structure": "a calculated one from the Alexandria database"}, "values": {"sites": {"Sc1": {"Vzz_1e21_V_per_m2": -0.91, "asymmetry": 0.85, "Vzz_axis": "along c", "isotope": "45Sc", "quadrupole_coupling_size_MHz": 4.86, "highest_NQR_line_MHz": 0.96}, "Sc2": {"Vzz_1e21_V_per_m2": -1.32, "asymmetry": 0.66, "Vzz_axis": "along b", "isotope": "45Sc", "quadrupole_coupling_size_MHz": 7.0, "highest_NQR_line_MHz": 1.43}, "Si": {"Vzz_1e21_V_per_m2": -2.64, "asymmetry": 0.67}}}, "ground_state": {"method": "r²SCAN", "program": "dft", "energy_above_hull_meV_per_atom": 36, "magnetic_order": "none"}, "notes_on_the_results": {"notes": ["At Si, a coarser mesh of k-points may change the gradient by up to a quarter, or by 0.04 × 10²¹ V/m² where it is small.", "Where the asymmetry is near 1, Vzz's sign and axis say little.", "The remaining notes are on the crystal's structure and ground state.", "The crystal lies 36 meV per atom above another structure of this formula, one from the Materials Project in space group Cmcm too but with its atoms arranged differently."]}, "run_times": {"this_property": ["r²SCAN single point with electric field gradients, 2 runs (8 atoms): 8 s (1,280 k-points) and 12 s (2,700 k-points) on 16 vCPUs (AMD EPYC)."]}}